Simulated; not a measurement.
{"formula": "BiCrTiO6", "space_group": "P4_2nm", "property": "refractive index and optical absorption", "method": {"name": "r²SCAN+U by independent particles, moved to HSE06's gap, without excitons, local fields, phonons or spin–orbit coupling", "program": "dft", "known_error": "We have no test on magnets, and in our tests on 54 other crystals with direct gaps over 1.2 eV, it missed the refractive index measured below the gap by 3% on average."}, "notes": ["The onsets share the error of HSE06's gap. In our tests on 44 magnetic insulators of 3d metals, HSE06 missed the measured gap, mostly an edge of absorption, by 0.7 eV on average, and was usually too wide.", "The remaining notes are on the crystal's structure and ground state.", "In our tests on oxides, the gap in r²SCAN with a U missed measured ones by 0.5 eV on average, and was about as often too wide as too narrow.", "r²SCAN+U can choose the wrong magnetic order, or give one to a crystal that really has none."], "caution": "Some of these results are doubtful; see the notes after them.", "structure": {"cell": {"a": 4.688, "c": 9.299}, "sites": [["Bi", "2a", 0, 0, 0], ["Cr", "2a", 0, 0, 0.3331], ["Ti", "2a", 0, 0, 0.6646], ["O", "4c", 0.1829, 0.1829, 0.5024], ["O", "4c", 0.1995, 0.1995, 0.8241], ["O", "4c", 0.2002, 0.2002, 0.1754]], "relaxed_in": "r²SCAN+U (U = 1 eV on Cr and 1.4 eV on Ti)", "starting_structure": "a calculated one from the Alexandria database"}, "values": {"refractive_index_at_long_wavelengths": 2.4, "electronic_permittivity": 5.78, "refractive_index_at_589_nm": 2.6, "refractive_index_at_589_nm_by_polarisation": {"across c": 2.53, "along c": 2.75}, "birefringence_at_long_wavelengths": 0.218, "birefringence_at_589_nm": 0.215, "abbe_number": null, "onset_of_direct_absorption_at_1_per_μm_eV": 2.31, "onset_above_band_gap_eV": 0.31, "onset_of_direct_absorption_at_10_per_μm_eV": 3.22, "direct_absorption_at_589_nm_per_μm": 0.17, "efficiency_of_an_ideal_solar_cell_0.5_μm_thick_by_direct_absorption_percent": 15.3}, "ground_state": {"method": "r²SCAN+U", "program": "dft", "energy_above_hull_meV_per_atom": 96, "magnetic_order": "antiferromagnetic"}, "notes_on_the_results": {"notes": ["Every transition is moved up by 1.17 eV, which makes the least direct gap 2.00 eV, as in HSE06. That is also its band gap.", "The transition across r²SCAN+U's least direct gap, at M, is forbidden or nearly so: its Kane energy 2|p|²/m is under 0.01 eV. The first transition at that point whose mean Kane energy is 1 eV or more lies 2.19 eV higher.", "Direct absorption that is under 1 per μm, but can still matter in a thick piece, begins at the least direct gap of 2.00 eV.", "Some polarisation reaches 1 per μm at 2.27 eV, and at 2.56 eV all of them do, a spread of 0.29 eV. By axis, it is first reached at 2.27 eV across c and 2.56 eV along c.", "Up to 9 eV, the mean ε₂, smoothed, has peaks of 3.2 at 3.4 eV, 5.0 at 4.4 eV, 7.7 at 5.7 eV and 6.2 at 8.0 eV.", "Light of 589 nm lies above the direct gap, so the index there is the real part of a complex one, which we haven't tested and which can change fast with the wavelength. The mean index rises by 0.1353 from 656 to 486 nm, for an Abbe number of 11.9, which doesn't count, since the crystal absorbs at or near those wavelengths.", "Sunlight (AM1.5G) offers 14.5 mA/cm² above the band gap of 2.00 eV, of which a film 500 nm thick on a mirror, with no reflection at its front, absorbs 9.8. With only the radiative loss of a perfect absorber with that gap, a film's efficiency would be 15.3%. That is as uncertain as the absorption near the edge.", "The shift exceeds the gap that it corrects, so the strength of the absorption near the edge is uncertain. Where that absorption is strong, the index is uncertain too, even at long wavelengths. In a magnet one shift for all transitions is crude, and those within an ion's own shell, which colour many such crystals, are missing. If p, d or f levels of Bi form a band edge, spin–orbit coupling mixes them, which can brighten a weak or forbidden transition, though not one that parity forbids, and can shrink the spread between polarisations."]}, "run_times": {"this_property": ["HSE06 single point with band energies (18 atoms, 75 k-points, bands at 5 k-points, spin-polarised): 79 s on 16 vCPUs (AMD EPYC).", "r²SCAN+U single point with independent-particle optics, 2 runs (18 atoms, 192 k-points, spin-polarised): 50 s (1 k-point for the optics, 43 empty bands) and 18 min (68 empty bands) on 16 vCPUs (AMD EPYC).", "Together these used 5.5 vCPU-hours."]}}